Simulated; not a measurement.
{"formula": "PbGaNpCl6", "space_group": "P-31c", "property": "relaxed structure and formation energy", "method": {"name": "r²SCAN+U (U = 1 eV on Np)", "program": "dft", "known_error": "On 18 oxides and halides of Np and Pu in our tests, each left out of the fit of its elements' energies, it missed measured formation enthalpies by 0.04 eV per atom on average, but, partly against estimated enthalpies, it put some halides 0.05 to 0.27 too low."}, "notes": ["A learned potential took the relaxation's first steps, and DFT finished it. No distortion of lower symmetry was looked for, except any that an order of spins or orbitals brings, so the crystal may be unstable against one.", "The values with spin–orbit coupling rest on a further run, with no atom moved and the spins started along c. All the others leave it out. Without spin–orbit coupling, the formation energy of a compound of Pb or Bi is probably too low.", "The hull is built from a list of measured and predicted phases of these elements, in the same method. Most of those were relaxed by a learned potential and then loosely by DFT, which in a few left the potential's cell as it was.", "The energies of the metals with a U, and of O₂, F₂ and Cl₂, each have a shift that is fitted to measured formation enthalpies.", "In our tests on halides, partly against estimated enthalpies, the method favoured trivalent Np too much, by up to 0.25 eV per atom, which bears on the energy above the hull.", "Our list of phases has no other structure of this formula, so none was compared.", "The moments on neptunium are the spins alone, without the orbital moment, which opposes the spin and is usually as large or larger. The real moments on neptunium, and their order, may be quite different, or they may vanish.", "Neptunium has no stable isotope, so this crystal is radioactive.", "The formation energy isn't corrected for spin–orbit coupling.", "In our tests on NpO₂ and PuO₂, the gap in r²SCAN+U was 0.9 to 1.4 eV too narrow (against the measured gaps in McCleskey et al., J. Appl. Phys. 113, 013515, 2013).", "With spin–orbit coupling a gap in r²SCAN+U is usually too narrow, so it needn't be nearer the real one than the gap without.", "r²SCAN+U can choose the wrong magnetic order, or give one to a crystal that really has none."], "caution": "Some of these results are doubtful; see the notes after them.", "structure": {"cell": {"a": 7.328, "c": 12.612}, "sites": [["Pb", "2c", "1/3", "2/3", 0.25], ["Ga", "2b", 0, 0, 0], ["Np", "2d", "2/3", "1/3", 0.25], ["Cl", "12i", 0.0148, 0.3618, 0.6269]], "relaxed_in": "r²SCAN+U (U = 1 eV on Np)", "before_relaxation": {"source": "a calculated one from the Alexandria database", "space_group": "P-31c", "cell": {"a": 7.373, "c": 12.731}, "sites": [["Pb", "2c", "1/3", "2/3", 0.25], ["Ga", "2b", 0, 0, 0], ["Np", "2d", "2/3", "1/3", 0.25], ["Cl", "12i", 0.0185, 0.3619, 0.6308]]}}, "values": {"formation_energy_eV_per_atom": -1.649, "energy_above_hull_meV_per_atom": 106, "band_gap_eV": 2.68, "gap_is_direct": true, "least_direct_gap_eV": 2.68, "density_g_per_cm3": 4.11, "volume_Å3_per_atom": 32.58, "magnetic_order": "ferromagnetic", "kind_of_order_is_decided_in_this_method": false, "net_moment_μB_per_formula_unit": 4.0, "band_gap_with_spin_orbit_eV": 2.09, "dimensions_of_bonding": 3, "is_polar": false, "nearest_neighbours_Å": {"Np–Cl": 2.76, "Pb–Cl": 2.9, "Ga–Cl": 3.05}, "neighbours": {"Pb": "6 Cl at 2.90 Å [PbCl₆ octahedron, angles 81 to 94°]", "Ga": "6 Cl at 3.05 Å [GaCl₆ octahedron, angles 85 to 95°]", "Np": "6 Cl at 2.76 Å [NpCl₆ octahedron]", "Cl": "1 Np at 2.76 Å, 1 Pb at 2.90 Å and 1 Ga at 3.05 Å"}, "lowest_mixture_of_other_formulas": [{"formula": "NpCl3", "space_group": "P6_3/m", "share_of_atoms": 0.444, "formation_energy_eV_per_atom": -2.461, "structure_is_from": "the Materials Project"}, {"formula": "PbCl2", "space_group": "Pnma", "share_of_atoms": 0.333, "formation_energy_eV_per_atom": -1.383, "structure_is_from": "the Materials Project"}, {"formula": "GaCl2", "space_group": "C2/m", "share_of_atoms": 0.167, "formation_energy_eV_per_atom": -1.199, "structure_is_by_analogy": true}, {"formula": "Ga", "share_of_atoms": 0.056}], "energy_above_that_mixture_meV_per_atom": 106}, "notes_on_the_results": {"notes": ["Through its 6 Cl, Pb shares edges with 3 Np, and corners with 6 Ga. Through its 6 Cl, Ga shares corners with 6 Pb and 6 Np. Through its 6 Cl, Np shares edges with 3 Pb, and corners with 6 Ga.", "The formation energy is relative to fcc Pb, α-Ga, Np's fitted energy and Cl₂'s fitted energy.", "The GaCl₂ in the mixture lies 32 meV per atom below a measured form, which is in space group Pnna (COD 2107309).", "The magnetic order is undecided, since the lowest states are too close to rank with confidence. The spins lie 7.3 Å or more apart and hardly couple, so they would be paramagnetic at all but the lowest temperatures.", "The gap depends on the order: in r²SCAN+U and on the same k-points, another state, with opposed spins and no net moment, has a gap that is 0.07 eV wider.", "Occupations of the f shells' natural orbitals, out of 1 for each spin, with U = 1 eV on Np: Np, majority 1.00 × 4, 0.04 × 2, 0.01 and minority 0.03 × 3, 0.01 × 3, 0.00. These 5f orbitals are found without spin–orbit coupling, which would mix them, so the real states are combinations of them.", "The electrons with a U may settle in several states, and this is the lowest that a search found in this cell.", "The band gap is direct, at Γ. Both edges of the gap belong to the majority spin."]}, "run_times": {"relaxation_and_ground_state": ["The learned potential PET-OMat, first guess at the structure, which DFT may not use (18 atoms): 11 s on 4 vCPUs (AMD EPYC).", "r²SCAN+U single point, 6 runs (18 atoms, spin-polarised): from 47 s (12 k-points, light settings) to 2.2 min (32 k-points) on 4 vCPUs (Intel Xeon), summing to 8.2 min.", "r²SCAN+U single point, 4 runs (36 atoms, 16 k-points, spin-polarised, light settings): 27 to 71 s each on 16 vCPUs (Intel Xeon), summing to 3.4 min.", "r²SCAN+U search for the lowest filling of the orbitals, 2 runs (18 atoms, 2×2×2 k-mesh, spin-polarised, light settings): 52 to 98 s each on 4 vCPUs (Intel Xeon).", "r²SCAN+U relaxation, 3 runs (18 atoms, spin-polarised): from 64 s (75 k-points, 2 steps) to 1.9 min (32 k-points, 7 steps) on 16 vCPUs (Intel Xeon), summing to 4.4 min.", "r²SCAN+U single point with band energies, 2 runs (18 atoms, 75 k-points, spin-polarised): 31 s (bands at 3 k-points) and 62 s (bands at 24 k-points) on 16 vCPUs (Intel Xeon).", "r²SCAN+U single point with band energies (18 atoms, 12 k-points, bands at 8 k-points, spin-polarised): 98 s on 4 vCPUs (Intel Xeon).", "r²SCAN+U+SOC single point with band energies, 2 runs (18 atoms, 12 k-points): 92 s (bands at 8 k-points) and 13 min (with a search for the band edges over many further k-points) on 16 vCPUs (Intel Xeon).", "Together these used 7.2 vCPU-hours."]}}